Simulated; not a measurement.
{"series": "a molecule that takes the H off one passivated site (at H185, a dangling bond on C, backed by three Si) in a stack of SiO₂ on the polar faces of 4H-SiC, by the molecule", "what_changes": "the molecule", "about": "These values are gathered from the members' own records, and the series may have further members that aren't given here. A pair of members is compared in the methods that have both. The methods disagree on it if two put it in opposite orders, each by more than any stated margin, and it's otherwise too close to tell if one is within that margin. Signs are counted likewise. A percentage is null where the mean size is within the margin. Agreement between methods doesn't show that they're right.", "quantities": [{"quantity": "the barrier from the start, in eV", "methods_and_checks": [{"for": ["HCl", "HF"], "about": "Plane-wave PAW DFT, with waves that fade out about a cutoff of 510 eV and end at 561, the one k-point (¼, ¼, ¼) and 0.01 eV of Gaussian smearing. A learned potential proposed each route, and r²SCAN and HSE06 each relaxed its ends and its elastic band, unless a member's note says otherwise. The other hybrids are single points on HSE06's path, and the other functionals on r²SCAN's. Each member has its own lowest route, so the partner atoms can differ, as well as what the series changes. A route has a start and an end. Each is this route's own local minimum, with the reactants or the products side by side, and their lowest form can lie well under it. A site alone was relaxed once from the clean stack's structure, with no search for lower forms. Against 10 measured activation energies of H₂'s reaction with dangling bonds and of the H's loss, with zero-point terms, HSE06 was 0.35 eV off on average (16% of their size). That missed our marks, but beat predicting no change between like cases. The others' mean misses were: HISS 0.36 eV (17%), r²SCAN 0.39 eV (18%). At the Si and Ge of a channel, its barriers counted from H₂ in the gas were on average 0.33 eV too low (21%), and its energies to free an H atom 0.48 eV too high (18%). Some of the measured barriers count from H₂ dissolved in the oxide, which could move that first error by 0.1 eV (6%) either way. Those are all in Si, SiGe, SiC or SiO₂, and no other material's, passivant's or step's energy was checked."}, {"for": ["H₂", "H₂O"], "about": "Plane-wave PAW DFT, with waves that fade out about a cutoff of 510 eV and end at 561, the one k-point (¼, ¼, ¼) and 0.01 eV of Gaussian smearing. A learned potential proposed each route, and r²SCAN and HSE06 each relaxed its ends and its elastic band, unless a member's note says otherwise. The other hybrids are single points on HSE06's path, and the other functionals on r²SCAN's. Each member has its own lowest route, so the partner atoms can differ, as well as what the series changes. A route has a start and an end. Each is this route's own local minimum, with the reactants or the products side by side, and their lowest form can lie well under it. Against 10 measured activation energies of H₂'s reaction with dangling bonds and of the H's loss, with zero-point terms, HSE06 was 0.35 eV off on average (16% of their size). That missed our marks, but beat predicting no change between like cases. The others' mean misses were: HISS 0.36 eV (17%), r²SCAN 0.39 eV (18%). At the Si and Ge of a channel, its barriers counted from H₂ in the gas were on average 0.33 eV too low (21%), and its energies to free an H atom 0.48 eV too high (18%). Some of the measured barriers count from H₂ dissolved in the oxide, which could move that first error by 0.1 eV (6%) either way. Those are all in Si, SiGe, SiC or SiO₂, and no other material's, passivant's or step's energy was checked."}], "members": [{"member": "HCl", "HSE06": 6.47, "HISS": 6.77, "r²SCAN": 6.22, "r²SCAN+rVV10": 6.13, "RPBE": 6.28}, {"member": "HF", "note": "In HSE06 the path passes a well of at least 1.54 eV, so it is more than one step, and only one of its tops was climbed.", "HSE06": 5.51, "HISS": 5.69, "r²SCAN": 5.24, "r²SCAN+rVV10": 5.2, "RPBE": 5.32}, {"member": "H₂", "HSE06": 3.42, "HISS": 3.53, "r²SCAN": 3.39, "r²SCAN+rVV10": 3.35, "RPBE": 3.55}, {"member": "H₂O", "HSE06": 6.41, "HISS": 6.77, "r²SCAN": 5.94, "r²SCAN+rVV10": 5.87, "RPBE": 6.19}], "agreement": {"margin": 0.05, "all methods": {"on_each_member's_sign": {"agree": 4, "disagree": 0}, "on_each_pair's_order": {"agree": 5, "disagree": 0, "too_close_to_tell": 1}}, "HISS against HSE06": {"on_each_member's_sign": {"agree": 4, "disagree": 0}, "on_each_pair's_order": {"agree": 5, "disagree": 0, "too_close_to_tell": 1}, "mean_difference": 0.237, "mean_absolute_difference_as_percent_of_the_mean_size": 4.4, "mean_absolute_difference_in_changes_between_members_as_percent_of_their_mean_size": 8.7}, "r²SCAN against HSE06": {"on_each_member's_sign": {"agree": 4, "disagree": 0}, "on_each_pair's_order": {"agree": 6, "disagree": 0}, "mean_difference": -0.255, "mean_absolute_difference_as_percent_of_the_mean_size": 4.7, "mean_absolute_difference_in_changes_between_members_as_percent_of_their_mean_size": 13.3}, "r²SCAN+rVV10 against HSE06": {"on_each_member's_sign": {"agree": 4, "disagree": 0}, "on_each_pair's_order": {"agree": 6, "disagree": 0}, "mean_difference": -0.315, "mean_absolute_difference_as_percent_of_the_mean_size": 5.8, "mean_absolute_difference_in_changes_between_members_as_percent_of_their_mean_size": 14.3}, "RPBE against HSE06": {"on_each_member's_sign": {"agree": 4, "disagree": 0}, "on_each_pair's_order": {"agree": 6, "disagree": 0}, "mean_difference": -0.117, "mean_absolute_difference_as_percent_of_the_mean_size": 3.3, "mean_absolute_difference_in_changes_between_members_as_percent_of_their_mean_size": 10.4}}}, {"quantity": "the reverse barrier, in eV", "methods_and_checks": [{"for": ["HCl", "HF"], "about": "Plane-wave PAW DFT, with waves that fade out about a cutoff of 510 eV and end at 561, the one k-point (¼, ¼, ¼) and 0.01 eV of Gaussian smearing. A learned potential proposed each route, and r²SCAN and HSE06 each relaxed its ends and its elastic band, unless a member's note says otherwise. The other hybrids are single points on HSE06's path, and the other functionals on r²SCAN's. Each member has its own lowest route, so the partner atoms can differ, as well as what the series changes. A route has a start and an end. Each is this route's own local minimum, with the reactants or the products side by side, and their lowest form can lie well under it. A site alone was relaxed once from the clean stack's structure, with no search for lower forms. Against 10 measured activation energies of H₂'s reaction with dangling bonds and of the H's loss, with zero-point terms, HSE06 was 0.35 eV off on average (16% of their size). That missed our marks, but beat predicting no change between like cases. The others' mean misses were: HISS 0.36 eV (17%), r²SCAN 0.39 eV (18%). At the Si and Ge of a channel, its barriers counted from H₂ in the gas were on average 0.33 eV too low (21%), and its energies to free an H atom 0.48 eV too high (18%). Some of the measured barriers count from H₂ dissolved in the oxide, which could move that first error by 0.1 eV (6%) either way. Those are all in Si, SiGe, SiC or SiO₂, and no other material's, passivant's or step's energy was checked."}, {"for": ["H₂", "H₂O"], "about": "Plane-wave PAW DFT, with waves that fade out about a cutoff of 510 eV and end at 561, the one k-point (¼, ¼, ¼) and 0.01 eV of Gaussian smearing. A learned potential proposed each route, and r²SCAN and HSE06 each relaxed its ends and its elastic band, unless a member's note says otherwise. The other hybrids are single points on HSE06's path, and the other functionals on r²SCAN's. Each member has its own lowest route, so the partner atoms can differ, as well as what the series changes. A route has a start and an end. Each is this route's own local minimum, with the reactants or the products side by side, and their lowest form can lie well under it. Against 10 measured activation energies of H₂'s reaction with dangling bonds and of the H's loss, with zero-point terms, HSE06 was 0.35 eV off on average (16% of their size). That missed our marks, but beat predicting no change between like cases. The others' mean misses were: HISS 0.36 eV (17%), r²SCAN 0.39 eV (18%). At the Si and Ge of a channel, its barriers counted from H₂ in the gas were on average 0.33 eV too low (21%), and its energies to free an H atom 0.48 eV too high (18%). Some of the measured barriers count from H₂ dissolved in the oxide, which could move that first error by 0.1 eV (6%) either way. Those are all in Si, SiGe, SiC or SiO₂, and no other material's, passivant's or step's energy was checked."}], "members": [{"member": "HCl", "HSE06": 3.97, "HISS": 4.21, "r²SCAN": 3.81, "r²SCAN+rVV10": 3.8, "RPBE": 3.71}, {"member": "HF", "note": "In HSE06 the path passes a well of at least 1.54 eV, so it is more than one step, and only one of its tops was climbed.", "HSE06": 3.31, "HISS": 3.43, "r²SCAN": 3.02, "r²SCAN+rVV10": 3.01, "RPBE": 3.1}, {"member": "H₂", "HSE06": 3.42, "HISS": 3.53, "r²SCAN": 3.32, "r²SCAN+rVV10": 3.3, "RPBE": 3.37}, {"member": "H₂O", "HSE06": 4.0, "HISS": 4.3, "r²SCAN": 3.62, "r²SCAN+rVV10": 3.6, "RPBE": 3.8}], "agreement": {"margin": 0.05, "all methods": {"on_each_member's_sign": {"agree": 4, "disagree": 0}, "on_each_pair's_order": {"agree": 5, "disagree": 1}}, "HISS against HSE06": {"on_each_member's_sign": {"agree": 4, "disagree": 0}, "on_each_pair's_order": {"agree": 5, "disagree": 0, "too_close_to_tell": 1}, "mean_difference": 0.192, "mean_absolute_difference_as_percent_of_the_mean_size": 5.2, "mean_absolute_difference_in_changes_between_members_as_percent_of_their_mean_size": 26.3}, "r²SCAN against HSE06": {"on_each_member's_sign": {"agree": 4, "disagree": 0}, "on_each_pair's_order": {"agree": 5, "disagree": 0, "too_close_to_tell": 1}, "mean_difference": -0.233, "mean_absolute_difference_as_percent_of_the_mean_size": 6.3, "mean_absolute_difference_in_changes_between_members_as_percent_of_their_mean_size": 37.0}, "r²SCAN+rVV10 against HSE06": {"on_each_member's_sign": {"agree": 4, "disagree": 0}, "on_each_pair's_order": {"agree": 5, "disagree": 0, "too_close_to_tell": 1}, "mean_difference": -0.248, "mean_absolute_difference_as_percent_of_the_mean_size": 6.7, "mean_absolute_difference_in_changes_between_members_as_percent_of_their_mean_size": 37.0}, "RPBE against HSE06": {"on_each_member's_sign": {"agree": 4, "disagree": 0}, "on_each_pair's_order": {"agree": 5, "disagree": 0, "too_close_to_tell": 1}, "mean_difference": -0.18, "mean_absolute_difference_as_percent_of_the_mean_size": 4.9, "mean_absolute_difference_in_changes_between_members_as_percent_of_their_mean_size": 24.4}}}, {"quantity": "the reaction energy, in eV", "methods_and_checks": [{"for": ["HCl", "HF"], "about": "Plane-wave PAW DFT, with waves that fade out about a cutoff of 510 eV and end at 561, the one k-point (¼, ¼, ¼) and 0.01 eV of Gaussian smearing. A learned potential proposed each route, and r²SCAN and HSE06 each relaxed its ends and its elastic band, unless a member's note says otherwise. The other hybrids are single points on HSE06's path, and the other functionals on r²SCAN's. Each member has its own lowest route, so the partner atoms can differ, as well as what the series changes. A route has a start and an end. Each is this route's own local minimum, with the reactants or the products side by side, and their lowest form can lie well under it. A site alone was relaxed once from the clean stack's structure, with no search for lower forms. Against 10 measured activation energies of H₂'s reaction with dangling bonds and of the H's loss, with zero-point terms, HSE06 was 0.35 eV off on average (16% of their size). That missed our marks, but beat predicting no change between like cases. The others' mean misses were: HISS 0.36 eV (17%), r²SCAN 0.39 eV (18%). At the Si and Ge of a channel, its barriers counted from H₂ in the gas were on average 0.33 eV too low (21%), and its energies to free an H atom 0.48 eV too high (18%). Some of the measured barriers count from H₂ dissolved in the oxide, which could move that first error by 0.1 eV (6%) either way. Those are all in Si, SiGe, SiC or SiO₂, and no other material's, passivant's or step's energy was checked."}, {"for": ["H₂", "H₂O"], "about": "Plane-wave PAW DFT, with waves that fade out about a cutoff of 510 eV and end at 561, the one k-point (¼, ¼, ¼) and 0.01 eV of Gaussian smearing. A learned potential proposed each route, and r²SCAN and HSE06 each relaxed its ends and its elastic band, unless a member's note says otherwise. The other hybrids are single points on HSE06's path, and the other functionals on r²SCAN's. Each member has its own lowest route, so the partner atoms can differ, as well as what the series changes. A route has a start and an end. Each is this route's own local minimum, with the reactants or the products side by side, and their lowest form can lie well under it. Against 10 measured activation energies of H₂'s reaction with dangling bonds and of the H's loss, with zero-point terms, HSE06 was 0.35 eV off on average (16% of their size). That missed our marks, but beat predicting no change between like cases. The others' mean misses were: HISS 0.36 eV (17%), r²SCAN 0.39 eV (18%). At the Si and Ge of a channel, its barriers counted from H₂ in the gas were on average 0.33 eV too low (21%), and its energies to free an H atom 0.48 eV too high (18%). Some of the measured barriers count from H₂ dissolved in the oxide, which could move that first error by 0.1 eV (6%) either way. Those are all in Si, SiGe, SiC or SiO₂, and no other material's, passivant's or step's energy was checked."}], "members": [{"member": "HCl", "HSE06": 2.5, "HISS": 2.56, "r²SCAN": 2.41, "r²SCAN+rVV10": 2.34, "RPBE": 2.56}, {"member": "HF", "note": "In HSE06 the path passes a well of at least 1.54 eV, so it is more than one step, and only one of its tops was climbed.", "HSE06": 2.2, "HISS": 2.26, "r²SCAN": 2.21, "r²SCAN+rVV10": 2.19, "RPBE": 2.22}, {"member": "H₂", "HSE06": 0.0, "HISS": 0.0, "r²SCAN": 0.06, "r²SCAN+rVV10": 0.05, "RPBE": 0.18}, {"member": "H₂O", "HSE06": 2.41, "HISS": 2.47, "r²SCAN": 2.32, "r²SCAN+rVV10": 2.28, "RPBE": 2.39}], "agreement": {"margin": 0.05, "all methods": {"on_each_member's_sign": {"agree": 3, "disagree": 0, "too_close_to_tell": 1}, "on_each_pair's_order": {"agree": 6, "disagree": 0}}, "HISS against HSE06": {"on_each_member's_sign": {"agree": 3, "disagree": 0, "too_close_to_tell": 1}, "on_each_pair's_order": {"agree": 6, "disagree": 0}, "mean_difference": 0.045, "mean_absolute_difference_as_percent_of_the_mean_size": 2.5, "mean_absolute_difference_in_changes_between_members_as_percent_of_their_mean_size": 2.3}, "r²SCAN against HSE06": {"on_each_member's_sign": {"agree": 3, "disagree": 0, "too_close_to_tell": 1}, "on_each_pair's_order": {"agree": 6, "disagree": 0}, "mean_difference": -0.0275, "mean_absolute_difference_as_percent_of_the_mean_size": 3.5, "mean_absolute_difference_in_changes_between_members_as_percent_of_their_mean_size": 7.1}, "r²SCAN+rVV10 against HSE06": {"on_each_member's_sign": {"agree": 3, "disagree": 0, "too_close_to_tell": 1}, "on_each_pair's_order": {"agree": 6, "disagree": 0}, "mean_difference": -0.0625, "mean_absolute_difference_as_percent_of_the_mean_size": 4.9, "mean_absolute_difference_in_changes_between_members_as_percent_of_their_mean_size": 9.7}, "RPBE against HSE06": {"on_each_member's_sign": {"agree": 3, "disagree": 0, "too_close_to_tell": 1}, "on_each_pair's_order": {"agree": 6, "disagree": 0}, "mean_difference": 0.06, "mean_absolute_difference_as_percent_of_the_mean_size": 3.9, "mean_absolute_difference_in_changes_between_members_as_percent_of_their_mean_size": 8.3}}}, {"quantity": "the top's height over the separated reactants, with the site neutral, any molecule in the gas and any carrier at the band edge of 4H-SiC, in eV", "methods_and_checks": [{"for": ["HCl", "HF"], "about": "Plane-wave PAW DFT, with waves that fade out about a cutoff of 510 eV and end at 561, the one k-point (¼, ¼, ¼) and 0.01 eV of Gaussian smearing. A learned potential proposed each route, and r²SCAN and HSE06 each relaxed its ends and its elastic band, unless a member's note says otherwise. The other hybrids are single points on HSE06's path, and the other functionals on r²SCAN's. Each member has its own lowest route, so the partner atoms can differ, as well as what the series changes. A route has a start and an end. Each is this route's own local minimum, with the reactants or the products side by side, and their lowest form can lie well under it. A site alone was relaxed once from the clean stack's structure, with no search for lower forms. Against 10 measured activation energies of H₂'s reaction with dangling bonds and of the H's loss, with zero-point terms, HSE06 was 0.35 eV off on average (16% of their size). That missed our marks, but beat predicting no change between like cases. The others' mean misses were: HISS 0.36 eV (17%), r²SCAN 0.39 eV (18%). At the Si and Ge of a channel, its barriers counted from H₂ in the gas were on average 0.33 eV too low (21%), and its energies to free an H atom 0.48 eV too high (18%). Some of the measured barriers count from H₂ dissolved in the oxide, which could move that first error by 0.1 eV (6%) either way. Those are all in Si, SiGe, SiC or SiO₂, and no other material's, passivant's or step's energy was checked."}, {"for": ["H₂", "H₂O"], "about": "Plane-wave PAW DFT, with waves that fade out about a cutoff of 510 eV and end at 561, the one k-point (¼, ¼, ¼) and 0.01 eV of Gaussian smearing. A learned potential proposed each route, and r²SCAN and HSE06 each relaxed its ends and its elastic band, unless a member's note says otherwise. The other hybrids are single points on HSE06's path, and the other functionals on r²SCAN's. Each member has its own lowest route, so the partner atoms can differ, as well as what the series changes. A route has a start and an end. Each is this route's own local minimum, with the reactants or the products side by side, and their lowest form can lie well under it. Against 10 measured activation energies of H₂'s reaction with dangling bonds and of the H's loss, with zero-point terms, HSE06 was 0.35 eV off on average (16% of their size). That missed our marks, but beat predicting no change between like cases. The others' mean misses were: HISS 0.36 eV (17%), r²SCAN 0.39 eV (18%). At the Si and Ge of a channel, its barriers counted from H₂ in the gas were on average 0.33 eV too low (21%), and its energies to free an H atom 0.48 eV too high (18%). Some of the measured barriers count from H₂ dissolved in the oxide, which could move that first error by 0.1 eV (6%) either way. Those are all in Si, SiGe, SiC or SiO₂, and no other material's, passivant's or step's energy was checked."}], "members": [{"member": "HCl", "HSE06": 6.85, "HISS": 7.04, "r²SCAN": 6.43, "r²SCAN+rVV10": 6.06, "RPBE": 7.21}, {"member": "HF", "note": "In HSE06 the path passes a well of at least 1.54 eV, so it is more than one step, and only one of its tops was climbed.", "HSE06": 5.47, "HISS": 5.6, "r²SCAN": 5.0, "r²SCAN+rVV10": 4.8, "RPBE": 5.6}, {"member": "H₂", "HSE06": 3.47, "HISS": 3.55, "r²SCAN": 3.4, "r²SCAN+rVV10": 3.28, "RPBE": 3.74}, {"member": "H₂O", "HSE06": 6.3, "HISS": 6.6, "r²SCAN": 5.68, "r²SCAN+rVV10": 5.41, "RPBE": 6.39}], "agreement": {"margin": 0.05, "all methods": {"on_each_member's_sign": {"agree": 4, "disagree": 0}, "on_each_pair's_order": {"agree": 6, "disagree": 0}}, "HISS against HSE06": {"on_each_member's_sign": {"agree": 4, "disagree": 0}, "on_each_pair's_order": {"agree": 6, "disagree": 0}, "mean_difference": 0.175, "mean_absolute_difference_as_percent_of_the_mean_size": 3.2, "mean_absolute_difference_in_changes_between_members_as_percent_of_their_mean_size": 6.6}, "r²SCAN against HSE06": {"on_each_member's_sign": {"agree": 4, "disagree": 0}, "on_each_pair's_order": {"agree": 6, "disagree": 0}, "mean_difference": -0.395, "mean_absolute_difference_as_percent_of_the_mean_size": 7.2, "mean_absolute_difference_in_changes_between_members_as_percent_of_their_mean_size": 15.5}, "r²SCAN+rVV10 against HSE06": {"on_each_member's_sign": {"agree": 4, "disagree": 0}, "on_each_pair's_order": {"agree": 6, "disagree": 0}, "mean_difference": -0.635, "mean_absolute_difference_as_percent_of_the_mean_size": 11.5, "mean_absolute_difference_in_changes_between_members_as_percent_of_their_mean_size": 20.2}, "RPBE against HSE06": {"on_each_member's_sign": {"agree": 4, "disagree": 0}, "on_each_pair's_order": {"agree": 6, "disagree": 0}, "mean_difference": 0.213, "mean_absolute_difference_as_percent_of_the_mean_size": 3.8, "mean_absolute_difference_in_changes_between_members_as_percent_of_their_mean_size": 8.7}}}, {"quantity": "the reaction energy between the separated reactants and products, in eV", "methods_and_checks": ["Plane-wave PAW DFT, with waves that fade out about a cutoff of 510 eV and end at 561, the one k-point (¼, ¼, ¼) and 0.01 eV of Gaussian smearing. A learned potential proposed each route, and r²SCAN and HSE06 each relaxed its ends and its elastic band, unless a member's note says otherwise. The other hybrids are single points on HSE06's path, and the other functionals on r²SCAN's. Each member has its own lowest route, so the partner atoms can differ, as well as what the series changes. A route has a start and an end. Each is this route's own local minimum, with the reactants or the products side by side, and their lowest form can lie well under it. A site alone was relaxed once from the clean stack's structure, with no search for lower forms. Against 10 measured activation energies of H₂'s reaction with dangling bonds and of the H's loss, with zero-point terms, HSE06 was 0.35 eV off on average (16% of their size). That missed our marks, but beat predicting no change between like cases. The others' mean misses were: HISS 0.36 eV (17%), r²SCAN 0.39 eV (18%). At the Si and Ge of a channel, its barriers counted from H₂ in the gas were on average 0.33 eV too low (21%), and its energies to free an H atom 0.48 eV too high (18%). Some of the measured barriers count from H₂ dissolved in the oxide, which could move that first error by 0.1 eV (6%) either way. Those are all in Si, SiGe, SiC or SiO₂, and no other material's, passivant's or step's energy was checked."], "members": [{"member": "HCl", "HSE06": 2.76, "HISS": 2.75, "r²SCAN": 2.56, "r²SCAN+rVV10": 2.31, "RPBE": 3.14}, {"member": "HF", "note": "In HSE06 the path passes a well of at least 1.54 eV, so it is more than one step, and only one of its tops was climbed.", "HSE06": 2.11, "HISS": 2.14, "r²SCAN": 1.9, "r²SCAN+rVV10": 1.81, "RPBE": 2.12}], "agreement": {"margin": 0.05, "all methods": {"on_each_member's_sign": {"agree": 2, "disagree": 0}, "on_each_pair's_order": {"agree": 1, "disagree": 0}}, "HISS against HSE06": {"on_each_member's_sign": {"agree": 2, "disagree": 0}, "on_each_pair's_order": {"agree": 1, "disagree": 0}, "mean_difference": 0.01, "mean_absolute_difference_as_percent_of_the_mean_size": 0.8, "mean_absolute_difference_in_changes_between_members_as_percent_of_their_mean_size": 6.2}, "r²SCAN against HSE06": {"on_each_member's_sign": {"agree": 2, "disagree": 0}, "on_each_pair's_order": {"agree": 1, "disagree": 0}, "mean_difference": -0.205, "mean_absolute_difference_as_percent_of_the_mean_size": 8.4, "mean_absolute_difference_in_changes_between_members_as_percent_of_their_mean_size": 1.5}, "r²SCAN+rVV10 against HSE06": {"on_each_member's_sign": {"agree": 2, "disagree": 0}, "on_each_pair's_order": {"agree": 1, "disagree": 0}, "mean_difference": -0.375, "mean_absolute_difference_as_percent_of_the_mean_size": 15.4, "mean_absolute_difference_in_changes_between_members_as_percent_of_their_mean_size": 23.1}, "RPBE against HSE06": {"on_each_member's_sign": {"agree": 2, "disagree": 0}, "on_each_pair's_order": {"agree": 1, "disagree": 0}, "mean_difference": 0.195, "mean_absolute_difference_as_percent_of_the_mean_size": 8.0, "mean_absolute_difference_in_changes_between_members_as_percent_of_their_mean_size": 56.9}}}]}